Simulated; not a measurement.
{"formula": "AgCrHfS4", "space_group": "Imma", "property": "magnetic ground state among collinear orders", "method": {"name": "r²SCAN", "program": "dft", "known_error": "On insulators without a U in our tests, it told rightly whether a magnet has a net moment or is an antiferromagnet in 124 of 135, missed measured ordered moments by 0.4 μB on average, and gave an order to 9 of 22 that really have none. Its competing phases and elements may have used any of our builds. Put on one zero, their energies agreed within 0.13 meV per atom in nine of ten, but about one magnetic run in fifty ended in another state."}, "notes": ["The moments are spins alone, and a site's is that within a sphere whose radius is about 0.4 of its atom's shortest bond.", "A label such as S1 counts that element's sites, in the structure's order.", "The values with spin–orbit coupling rest on a further run, with no atom moved and the spins started along c. All the others leave it out."], "caution": "Some of these results are doubtful; see the notes after them.", "structure": {"cell": {"a": 7.363, "b": 7.47, "c": 10.381}, "sites": [["Ag", "4e", 0, 0.25, 0.6371], ["Cr", "4c", 0.25, 0.25, 0.25], ["Hf", "4a", 0, 0, 0], ["S", "8h", 0, 0.0348, 0.2436], ["S", "8i", 0.2352, 0.25, 0.0132]], "relaxed_in": "r²SCAN", "starting_structure": "a calculated one from the Materials Project"}, "values": {"magnetic_order": "antiferromagnetic", "kind_of_order_is_decided_in_this_method": true, "net_moment_μB_per_formula_unit": 0.0, "site_moments_μB": {"Cr": [2.79, -2.79], "S1": [0.05, -0.05]}, "with_spin_orbit": {"sizes_of_spin_moments_μB": {"Cr": 2.79}}, "without_it_on_the_same_k_points": {"sizes_of_spin_moments_μB": {"Cr": 2.79}}, "list_of_orders": [{"order": "the ground state's order (spins opposed in none of the Cr–Cr pairs at 3.68 Å, all at 6.39 Å and none at 7.47 Å)", "energy_meV_per_magnetic_atom": -8.8}, {"order": "spins opposed in none of the Cr–Cr pairs at 3.68 Å, half at 6.39 Å and all at 7.47 Å", "energy_meV_per_magnetic_atom": -4.7}, {"order": "parallel spins", "energy_meV_per_magnetic_atom": 0}, {"order": "spins opposed in half of the Cr–Cr pairs at 3.68 Å, half at 6.39 Å and all at 7.47 Å", "energy_meV_per_magnetic_atom": 5.1}, {"order": "spins opposed in all of the Cr–Cr pairs at 3.68 Å, none at 6.39 Å and none at 7.47 Å", "energy_meV_per_magnetic_atom": 16.7}]}, "ground_state": {"method": "r²SCAN", "program": "dft", "energy_above_hull_meV_per_atom": 3}, "notes_on_the_results": {"notes": ["By their coarse meshes of k-points, the list's energies can be several meV off.", "Learned potentials relaxed some other structures of this formula and put them higher, and DFT didn't calculate them, so one may still be lower.", "Spins are parallel out to 3.68 Å, and opposed in all of the Cr–Cr pairs at 6.39 Å and in none at 7.36 Å. The spins form alternating (001) layers, 5.2 Å apart.", "This is the lowest state found from nine collinear starts. The list's distances and energies, per Cr, are from rougher runs with fewer k-points, on the structure relaxed from parallel spins. With the full k-points, and relaxed only where that promised a gain, this state lies 8.7 meV per Cr below parallel spins. Relaxing this order promised next to no gain, so its structure is the one to which the parallel start relaxed. The list leaves out further states, from +7.3 up.", "Without a U, the gap in r²SCAN of a compound with moments on an open d shell can be several times too narrow."]}}